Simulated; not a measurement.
{"formula": "RuIn3", "space_group": "P4_2/mnm", "property": "relaxed structure and ground state", "method": {"name": "AM05", "program": "VASP 6.6.1", "in_general": "The crystal is relaxed with density functional theory in VASP, a plane-wave PAW code, using AM05, a GGA functional, with spin. DFT starts from a learned potential's guess (PET-MAD or PET-OMat) where that lies near the starting structure, and from the starting structure too where the guess goes far. A few collinear magnetic orders are tried wherever a moment survives, and the relaxation keeps the starting symmetry unless such an order lowers it. All this is at 0 K, for perfectly ordered crystals, without zero-point energy, spin–orbit coupling, a Hubbard U or long-range dispersion forces. VASP gives the energies, forces and stresses, and our own optimiser moves the atoms and the cell, with the stress corrected for the finite cutoff."}, "values": {"volume_Å3_per_atom": 22.0, "density_g_per_cm3": 8.41, "formation_energy_eV_per_atom": -0.143, "band_gap_eV": 0.2, "least_direct_gap_eV": 0.61, "magnetic_order": "none"}, "structure": {"cell": {"a": 6.976, "c": 7.231}, "sites": [["Ru", "4f", 0.1535, 0.1535, 0], ["In", "4c", 0, 0.5, 0], ["In", "8j", 0.3434, 0.3434, 0.2626]], "relaxed_in": "AM05", "starting_structure": "a calculated one from the Materials Project", "before_relaxation": {"space_group": "P4_2/mnm", "cell": {"a": 7.029, "c": 7.314}, "sites": [["Ru", "4f", 0.1559, 0.1559, 0], ["In", "4c", 0, 0.5, 0], ["In", "8j", 0.3447, 0.3447, 0.2635]]}}, "notes_on_the_results": {"notes": ["Relaxed RuIn₃: space group P4_2/mnm, 16 atoms in the primitive cell, 22.00 Å³ per atom, 8.41 g/cm³", "Neighbours: Ru has 8 In (2 at 2.64, 2 at 2.67 and 4 at 2.76 Å) and 1 Ru at 3.03 Å. In1 has 2 Ru at 2.64 Å (180° apart) and 8 In (4 at 3.14 and 4 at 3.25 Å). In2 has 3 Ru (1 at 2.67 and 2 at 2.76 Å) and 6 In at 3.09 to 3.43 Å.", "Formation energy: −0.143 eV per atom, from hcp Ru (space group P6_3/mmc) and tetragonal In (space group I4/mmm).", "Magnetism: no moments survive from a start with parallel spins.", "Band gap (AM05): 0.20 eV, indirect, from a point near k = (0.46, 0.42, 0.5) to a point near k = (0, 0, 0.4). The least direct gap is 0.61 eV, at a point near k = (0.37, 0.37, 0). Here k is in the reciprocal axes of the conventional cell."]}, "run_times": {"this_calculation": ["VASP, AM05 single point, 3 runs (16 atoms): from 1.8 min (54 k-points) to 2.0 min (64 k-points) on 32 vCPUs (AMD EPYC), summing to 5.8 min.", "The learned potential PET-OMat, finite-difference Hessian to precondition DFT's relaxation (16 atoms): 11 s on 4 vCPUs (AMD EPYC).", "VASP, AM05 relaxation (16 atoms, 36 k-points, 3 steps): 5.7 min on 32 vCPUs (AMD EPYC).", "VASP, AM05 single point with band energies (16 atoms, 54 k-points, bands at 79 k-points): 7.5 min on 32 vCPUs (Intel Xeon).", "Together these used 10 vCPU-hours."]}}